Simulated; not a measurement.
{"formula": "Cs2LaGdS4", "space_group": "P-3m1", "property": "effective masses", "method": {"name": "r²SCAN+rVV10 without spin–orbit coupling or phonons, as the bare bands' conductivity masses, averaged over each edge's carriers at 300 K", "program": "The DFT code and BoltzTraP2 26.3.1", "known_error": "We have no test on magnets, whose masses depend strongly on the functional."}, "notes": ["A carrier's mass is the harmonic mean over directions.", "The distance to the next band is the least at one k-point, among the states within 0.1 eV of the edge.", "The masses are averaged over magnetic domains.", "Spin–orbit coupling on its heavy atoms can change the masses markedly.", "The moments are held in their order, which a real crystal may have lost at 300 K. Another order, even of nearly the same energy, can halve or double a heavy mass.", "The remaining notes are on the crystal's structure and ground state.", "The gap in r²SCAN+rVV10 is typically 20 to 30% too narrow, by our tests.", "r²SCAN+rVV10 can choose the wrong magnetic order, or give one to a crystal that really has none."], "values": {"electron_mass_mₑ": 0.65, "electron_masses_by_direction_mₑ": {"in the ab plane": 0.6, "along c": 0.76}, "electron_density_of_states_mass_mₑ": 1.3, "effective_density_of_conduction_states_at_300_K_per_cm3": 3.5e+19, "distance_to_the_next_conduction_band_of_its_spin_eV": 0.02, "hole_mass_mₑ": 2.7, "hole_masses_by_direction_mₑ": {"in the ab plane": 1.9, "along c": 14}, "hole_density_of_states_mass_mₑ": 4.4, "effective_density_of_valence_states_at_300_K_per_cm3": 2.3e+20, "distance_to_the_next_valence_band_of_its_spin_eV": 0.0}, "structure": {"cell": {"a": 4.204, "c": 16.055}, "sites": [["Cs", "2d", "1/3", "2/3", 0.254], ["La", "1a", 0, 0, 0], ["Gd", "1b", 0, 0, 0.5], ["S", "2d", "1/3", "2/3", 0.5896], ["S", "2d", "1/3", "2/3", 0.9022]], "relaxed_in": "r²SCAN+rVV10", "starting_structure": "a calculated one from the Open Quantum Materials Database"}, "ground_state": {"method": "r²SCAN+rVV10", "program": "dft", "energy_above_hull_meV_per_atom": 9, "magnetic_order": "antiferromagnetic"}, "notes_on_the_results": {"notes": ["Two bands of one spin meet at the valence top, to within 5 meV.", "The magnetic cell is twice as large as the crystal's primitive cell. That folds the bands, so the next band can be the same one, brought from another wavevector."]}, "run_times": {"this_property": ["r²SCAN+rVV10 single point with band energies, 6 runs (16 atoms, 144 k-points, spin-polarised): from 51 s (bands at 36 k-points) to 2.1 min (bands at 320 k-points) on 16 vCPUs (Intel Xeon), summing to 11 min.", "BoltzTraP2, band interpolation and Boltzmann transport (16 atoms, 22 bands, 750 irreducible k-points): 40 s on 4 vCPUs (AMD EPYC).", "Together these used 2.9 vCPU-hours."]}}